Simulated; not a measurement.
{"formula": "Na4CuPt3O8", "space_group": "C2/m", "property": "effective masses", "method": {"name": "r²SCAN without spin–orbit coupling or phonons, as the bare bands' conductivity masses, averaged over each edge's carriers at 300 K", "program": "The DFT code and BoltzTraP2 26.3.1"}, "notes": ["A carrier's mass is the harmonic mean over directions.", "The distance to the next band is the least at one k-point, among the states within 0.1 eV of the edge.", "The masses are averaged over magnetic domains.", "Spin–orbit coupling on its heavy atoms can change the masses markedly.", "The moments are held in their order, which a real crystal may have lost at 300 K. Another order, even of nearly the same energy, can halve or double a heavy mass.", "Values are capped at 50 mₑ. A heavier mass is only rough, and the interpolation's noise can make it far too light.", "The calculated cell is nearly 4 copies of a smaller one. That folds the bands, so the next band can be the same one, brought from another wavevector.", "The remaining notes are on the crystal's structure and ground state.", "r²SCAN binds monovalent Cu in oxides too weakly against divalent Cu and the metal, by about 0.1 eV for each Cu atom in our test against measurement. So it makes Cu₂O unstable against CuO and Cu, though the real one is stable.", "r²SCAN can choose the wrong magnetic order, or give one to a crystal that really has none."], "caution": "Some of these results are doubtful; see the notes after them.", "structure": {"cell": {"a": 11.705, "b": 6.067, "c": 5.981, "beta": 116.91}, "sites": [["Na", "2a", 0, 0, 0], ["Na", "2b", 0, 0.5, 0], ["Na", "4f", 0.25, 0.25, 0.5], ["Cu", "2c", 0, 0, 0.5], ["Pt", "2d", 0, 0.5, 0.5], ["Pt", "4e", 0.25, 0.25, 0], ["O", "4i", 0.2128, 0, 0.1828], ["O", "4i", 0.2794, 0, 0.8073], ["O", "8j", 0.0596, 0.2441, 0.7461]], "relaxed_in": "r²SCAN", "starting_structure": "a calculated one from the Alexandria database"}, "values": {"electron_mass_mₑ": 39, "electron_masses_by_direction_mₑ": {"at 27° from [101]": 22, "along b": 46, "at 12° from [10−1]": "over 50"}, "electron_density_of_states_mass_mₑ": 17, "effective_density_of_conduction_states_at_300_K_per_cm3": 1.8e+21, "distance_to_the_next_conduction_band_of_its_spin_eV": 0.87, "hole_mass_mₑ": 4.3, "hole_masses_by_direction_mₑ": {"along b": 3.4, "normal to the bc plane": 3.6, "along c": 8.2}, "hole_density_of_states_mass_mₑ": 5.1, "effective_density_of_valence_states_at_300_K_per_cm3": 2.9e+20, "distance_to_the_next_valence_band_of_its_spin_eV": 0.01}, "ground_state": {"method": "r²SCAN", "program": "dft", "energy_above_hull_meV_per_atom": 43, "magnetic_order": "antiferromagnetic"}, "notes_on_the_results": {"notes": ["Electrons: 21.5 mₑ at 27° from [101], 46.2 along b and 110 at 12° from [10−1], with a harmonic mean of 38.8. Their density-of-states mass, with all bands and valleys, is 17.3 mₑ. At the edge's own wavevector, the next band of its spin lies 0.87 eV higher. Among the states within 0.1 eV of the edge, that vertical distance is no smaller.", "The gap of these bands, 0.89 eV, is well under HSE06's, 2.67, but HSE06 can overstate the gaps of such compounds, so either may be the nearer.", "The remaining notes are on the crystal's structure and ground state.", "Without a U, the gap in r²SCAN of a compound with moments on an open d shell can be several times too narrow."], "on_the_method": {"known_error": "We have no test on magnets or on bands as narrow as its electrons' and holes', whose masses depend strongly on the functional, and whose real carriers often hop as small polarons."}}, "run_times": {"this_property": ["r²SCAN single point with band energies, 6 runs (32 atoms, 120 k-points, spin-polarised): from 47 s (bands at 1 k-point) to 5.0 min (bands at 306 k-points) on 16 vCPUs, summing to 15 min.", "BoltzTraP2, band interpolation and Boltzmann transport (32 atoms, 14 bands, 604 irreducible k-points): 13 s on 4 vCPUs (AMD EPYC).", "Together these used 4.1 vCPU-hours."]}}